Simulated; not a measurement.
{"formula": "Mg2CdS3", "space_group": "Fdd2", "property": "point defect", "of": {"defect": "Ni on Mg's site", "site": ["Mg", "8a", 0, 0, 0]}, "method": {"name": "r²SCAN supercell at one k-point, searched from several starting structures in PBEsol, corrected for its size, and set against HSE06's band edges", "program": "VASP 6.6.1, with our DFT code for the band edges and the permittivity, and pydefect 0.10.1 for the correction", "known_error": "Twenty-nine levels of Ti to Cu, nearly all in tetrahedral semiconductors, were 0.2 eV from measured ones on average, but both in gaps of over 3.5 eV were 0.8 too high; formation energies were 0.5 eV off for Schottky and Frenkel pairs, nearly all in halides, and a like calculation of neutral oxygen vacancies was 0.8 eV off."}, "notes": ["The remaining notes are on the crystal's structure and ground state.", "The gap in r²SCAN is typically 20 to 30% too narrow, by our tests."], "caution": "Some of these results are doubtful; see the notes after them.", "structure": {"cell": {"a": 8.102, "b": 24.308, "c": 11.464}, "sites": [["Mg", "8a", 0, 0, 0], ["Mg", "8a", 0, 0, 0.4994], ["Mg", "16b", 0.0008, 0.166, 0.4989], ["Cd", "16b", 0.0007, 0.3319, 0.4992], ["S", "16b", 0.0003, 0.2464, 0.3703], ["S", "16b", 0.0077, 0.0814, 0.8751], ["S", "16b", 0.0073, 0.4171, 0.8775]], "relaxed_in": "r²SCAN", "starting_structure": "a calculated one from the Alexandria database"}, "values": {"host_band_gap_eV": 3.57, "stable_charges": [1, 0, -1], "further_charges_may_be_stable": true, "transition_levels": [{"charges": "+1/0", "above_valence_band_eV": 0.87, "below_conduction_band_eV": 2.7}, {"charges": "0/-1", "above_valence_band_eV": 3.0, "below_conduction_band_eV": 0.58}], "formation_energy_with_fermi_level_at_valence_band_top_eV": {"+3": 0.53, "+2": 0.25, "+1": -0.31, "0": 0.56, "-1": 3.56, "-2": 8.03}, "formation_energy_with_fermi_level_in_mid_gap_eV": 0.56, "growth_for_these_energies": {"favours_the_defect": "most", "chemical_potentials_from_elements_at_0_K_eV": {"Ni": -0.21, "Mg": -2.6}, "in_equilibrium_with": ["the phases into which the crystal would decompose, in its place", "solid MgS from the Materials Project", "solid NiS"]}, "unpaired_electrons": {"+1": 3, "0": 2, "-1": 1}, "capture_of_a_carrier": {"charge_before": 1, "captures": "electron", "zero_phonon_line_eV": 2.7, "relaxation_energy_eV": 0.42, "mean_phonon_energy_meV": 36, "huang_rhys_factor": 11.5, "classical_barrier_to_nonradiative_capture_eV": 3.13, "emission_peak_if_radiative_eV": 2.28, "emission_width_at_300_K_eV": 0.37}}, "ground_state": {"method": "r²SCAN", "program": "our DFT code", "energy_above_hull_meV_per_atom": 21, "magnetic_order": "none"}, "notes_on_the_results": {"notes": ["Charges from +4 to −2 were calculated, in a supercell of 72 atoms whose images lie 11.5 Å apart. There, at one mean-value k-point, away from Γ, VASP relaxed 34 defect structures with PBEsol, and then, with r²SCAN, the best at each charge that the defect held. A relaxation stops, often at its first step in the second functional, once it is predicted to gain under 4 meV more in the first or 8 meV in the second, and that gain is counted. One that runs out of steps may have up to 50 meV left. The size correction (after Kumagai and Oba) uses a static permittivity of 7.0 to 7.1 by axis. Of three sites it is on the one that is lowest at a charge of 0, by 0.05 and 0.09 eV in PBEsol. Its other charges were started only there, and on another site its levels may differ.", "Aligned by the mean electrostatic potential, HSE06's valence-band top lies 0.42 eV below r²SCAN's, and its conduction-band bottom 0.08 eV above r²SCAN's, whose gap is 3.07 eV with the supercell's settings. Unless it is said below, a deep level stays put while those edges move, so its depth changes by that edge's shift.", "At a charge of 0, with two unpaired electrons and 85% of the atoms' spin on one Ni, it has 4 S at 2.31 Å, where Mg had 4 S at 2.45 Å. At a charge of −1, with one unpaired electron and 93% of the atoms' spin on one Ni, it has 4 S at 2.31 Å, where Mg had 4 S at 2.45 Å. At a charge of +1, with three unpaired electrons and 65% of the atoms' spin on one Ni, it has 4 S at 2.26 Å, where Mg had 4 S at 2.45 Å.", "These energies put the crystal 21 meV per atom above its competing phases of other formulas, which is within the functional's error, so it is taken as level with them, which narrows the chemical potentials' range or fixes them.", "At a charge of +1 the defect can capture an electron from the conduction-band bottom, which frees 2.70 eV. The atoms then move, by 2.4 amu^½ Å in mass-weighted distance, and give 0.42 eV to phonons, so the emission peaks at 2.28 eV. Of that relaxation, 0.14 eV is the correction for the cell's size, mostly for the ions' polarisation beyond it. The motion and its forces are only those within the cell. By the forces that set off that motion, the phonons' mean energy is 36 meV, and so the Huang–Rhys factor is 12. That makes the band 0.29 eV wide at half its height in the cold, and 0.37 eV at 300 K. The two states' parabolas cross 3.1 eV up, which is the classical barrier to capture without light. Any error in HSE06's gap passes into these energies. Stiff modes rule the phonons' mean energy, so the Huang–Rhys factor is a lower bound. This isn't the light of a transition within Ni's own d or f shells, which wasn't calculated. In our tests in GaN, this method's emission peaks were 0.15 to 0.9 eV too low.", "Where Ni has a partly filled d or f shell, its levels are less sure, since r²SCAN misplaces such a shell. At a charge of +2 a state with four unpaired electrons lay lowest in PBEsol, but had some of its charge in a band. So the one that was kept, with two unpaired electrons, may be an excited state, and that charge more stable than it seems.", "With the Fermi level at the valence-band top, the formation energy is 1.42 eV at a charge of +4. By these runs that charge is never stable, and in a larger cell the defect may not keep it.", "With the Fermi level less than 0.31 eV above the valence-band top, or less than 0.02 eV below the conduction-band bottom, its energy is below zero, so it would form until it had pushed the Fermi level back.", "At a charge of +2, where it isn't stable, the last carriers may be the band's own, which only so small a cell holds near the defect. The size correction reaches 1.9 eV, so the energy at a charge of +3 is less sure. An electron that might trap itself beside it wasn't sought. Only the nearest neighbours are listed, so longer bonds may be left out. HSE06 often makes so wide a gap too narrow, by a few tenths of an eV or, in the widest, by over 2 eV, so levels may lie further from one edge or both than is given, and one just inside the true gap may be missed. The edges' error also passes into the formation energies of charged states, and of those with a shallow or localised carrier."]}, "run_times": {"this_property": ["Our DFT code, r²SCAN single point (24 atoms, 25 k-points): 18 s on 4 vCPUs (Intel Xeon 6975P-C).", "Our DFT code, HSE06 single point (24 atoms, 15 k-points): 1.9 min on 16 vCPUs (Intel Xeon).", "Our DFT code, r²SCAN single point with band energies (24 atoms, 32 k-points, bands at 4 k-points): 29 s on 4 vCPUs (Intel Xeon 6975P-C).", "Our DFT code, r²SCAN DFPT Γ-point phonons, permittivity and Born charges with their ground state (24 atoms, 25 k-points, further k-points of its own for the field's response): 98 s on 16 vCPUs (AMD EPYC).", "pydefect, finite-size charge corrections, 37 runs: 1 to 3 s each on 4 vCPUs (AMD EPYC), summing to 76 s.", "Its runs, timed or not, include those on the perfect crystal, and any on an element, but not those behind its hull of competing phases."]}}